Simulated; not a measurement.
{"film": "amorphous HfSiO₄", "gas": "He", "method": "Plane-wave PAW DFT in VASP 6.6.1, at Γ, in fixed periodic cells with one neutral molecule or atom of the gas. The learned potential PET-MAD-S 1.6, with D3, proposed the sites and paths, and chose the optimiser's steps. Any structure here was then relaxed on r²SCAN+rVV10's own forces, with a cutoff of 400 eV and VASP's standard PAW datasets for most non-metals. Those settings also gave the vibrations, and leave multiple bonds such as N₂'s about 1% too long. Energies are single points at those structures, with more accurate datasets and a cutoff of 600 eV, in r²SCAN+rVV10, rev-vdW-DF2, PBE0-D3(BJ) and r²SCAN. The last lacks long-range dispersion, and any of them may prefer another site or path than the first's. Spin is assumed to be absent. Energies have no zero-point or thermal term, unless they say so.", "cells": "The film is modelled by 6 periodic cells, with no surface, which were chosen from 8 for a low energy, a wide gap and few dangling bonds. First the learned potential PET-MAD-S 1.6 quenched them from the melt at a median of about 70 K/ps, with springs to keep hot anions from pairing. r²SCAN, in an earlier build of our DFT code, then aged each by keeping whichever of over 100 local disturbances lowered it, and r²SCAN+rVV10 relaxed it to zero stress. This case tried 5 of them, with their atoms relaxed again in VASP.", "check_against_measurements": "This case has no verdict of its own. r²SCAN+rVV10's medians, with zero-point energy, were compared with measurements by marks that were set beforehand. For He, Ne, H₂, O₂, Ar and N₂ in plain, melt-quenched amorphous SiO₂ they're 0.07 eV from silica glass's heats of solution on average, and five bind too strongly. That passes the mark of 0.1 eV, but is 64% of their mean size, so it shows little more than that they're small. SiO₂ of ordinary density that was built by bond switching does the same.", "known_errors": "These are in r²SCAN+rVV10, with percentages of the values' mean size. A case's cells scatter by 0.12 eV (33%) on average, as a standard deviation, so a median of five is itself rough. In cells of 22 films, nearly all of light elements, eight k-points, relaxing at the final settings, or single points in a second code (our DFT code) each moved the value by at most 0.006 eV (under 2%) on average, as did eight copies of the cell with one molecule, in the learned potential. A harder search from another seed found a site more than 0.05 eV lower in 1 of 30 cells, by 0.38 eV (57% of that one).", "film_alone": {"atoms_in_a_cell": {"Hf": 18, "O": 72, "Si": 18}, "density_g_per_cm3": 5.44, "median_gap_at_Γ_eV": {"r²SCAN+rVV10": 4.67, "rev-vdW-DF2": 4.16, "PBE0-D3(BJ)": 6.6, "r²SCAN": 4.69}}, "definitions": "A cell's energy of solution is that of moving one molecule or atom from the vacuum to the lowest site found in that cell, and is negative where it binds. The gas has to stay whole, with no new covalent bond, though it may bind to a metal's ion, and H₂O, NH₃, HF and H₂ to any cation. The potential relaxed it from dozens of starts in each cell, and r²SCAN+rVV10 from the lowest few of those. A real film also has rare sites that cells so small lack, which could hold the first of a gas more tightly. The gas's vibrations are harmonic, with the film held. One whose force constant is negative or under 0.05 eV/Å² is listed as soft, and is raised to that wherever it's used. The film's strain energy is that of its atoms as they stand, with the gas taken away, minus the relaxed film's. Two of the film's atoms count as bonded up to 0.33 Å beyond their covalent radii's sum, but not a metal to a metal, Si or Ge, nor two cations that only share an edge. A bond is listed as broken or made only if their distance also changes by more than 0.5 Å.", "cells_with_a_value": 5, "median_energy_of_solution_eV": {"r²SCAN+rVV10": -0.05, "rev-vdW-DF2": -0.06, "PBE0-D3(BJ)": -0.06, "r²SCAN": -0.01}, "methods_with_dispersion_agree": {"on_the_sign": true, "spread_eV": 0.01}, "r²SCAN+rVV10's_median_with_the_gas's_zero-point_energy_eV": -0.04, "by_cell": {"cell 1": {"energy_above_the_free_gas_eV": {"r²SCAN+rVV10": -0.03, "rev-vdW-DF2": -0.03, "PBE0-D3(BJ)": -0.03, "r²SCAN": 0.02}, "r²SCAN+rVV10": {"zero-point_energy_above_the_free_gas's_eV": 0.02, "gas's_wavenumbers_per_cm": [60, 100, 190], "nearest_contacts_Å": "He···O 2.72, He···O 2.77, He···O 2.90, He···O 2.96, He···O 2.98, He···O 3.16", "gas's_Bader_charge": -0.01, "from_its_centre_to_the_untouched_film's_nearest_atom_Å": 2.7, "film's_largest_move_Å": "O 0.02", "film's_strain_energy_eV": 0.0, "film's_bonds_changed": "none", "film's_atoms_within_4_Å_of_that_centre": "O -0.21 -0.57 -2.65; O 0.11 1.93 1.98; O -2.03 -1.10 1.76; O 2.57 0.12 1.46; O 1.76 -1.76 -1.63; O 0.60 -0.84 2.99; O 2.68 1.54 -0.76; O -1.49 2.98 0.01; Si -1.25 2.72 1.58; O 1.93 -2.67 0.98; Si 1.05 -1.50 -3.07; Si 2.11 -0.28 2.96; Si 3.31 1.35 0.72; Si 2.09 -2.95 -0.61; O -2.17 1.26 -2.69; Si -1.49 -0.01 -3.43; O -2.86 -2.46 -0.42; O -2.54 2.02 2.24; Si -2.87 -2.42 1.21; Hf -0.95 -1.96 3.35"}}, "cell 2": {"energy_above_the_free_gas_eV": {"r²SCAN+rVV10": -0.03, "rev-vdW-DF2": -0.03, "PBE0-D3(BJ)": -0.03, "r²SCAN": 0.02}, "r²SCAN+rVV10": {"zero-point_energy_above_the_free_gas's_eV": 0.02, "gas's_wavenumbers_per_cm": [70, 150, 150], "nearest_contacts_Å": "He···O 2.76, He···O 2.84, He···O 2.91, He···O 2.91, He···O 3.08, He···O 3.11", "gas's_Bader_charge": -0.01, "from_its_centre_to_the_untouched_film's_nearest_atom_Å": 2.76, "film's_largest_move_Å": "O 0.02", "film's_strain_energy_eV": 0.0, "film's_bonds_changed": "none", "film's_atoms_within_4_Å_of_that_centre": "O -1.68 0.41 -2.15; O -0.60 0.24 2.76; O 1.38 -2.54 -0.33; O 2.86 -0.40 -0.40; O -1.35 2.40 1.38; O 2.12 1.97 -1.14; Si 2.65 0.52 -1.73; Hf -2.51 0.85 1.84; O 1.66 -0.13 -2.81; O -2.47 -1.24 1.96; Si 2.89 -1.97 -0.06; O -3.49 0.62 0.19; Hf -3.46 -0.27 -1.53; O -0.84 -3.72 0.81; O -0.43 3.85 -0.63; Si 0.65 -3.87 0.19; O -3.19 -2.21 -0.78"}}, "cell 3": {"energy_above_the_free_gas_eV": {"r²SCAN+rVV10": -0.05, "rev-vdW-DF2": -0.06, "PBE0-D3(BJ)": -0.06, "r²SCAN": -0.01}, "r²SCAN+rVV10": {"zero-point_energy_above_the_free_gas's_eV": 0.02, "gas's_wavenumbers_per_cm": ["soft", 80, 110], "nearest_contacts_Å": "He···O 3.04, He···O 3.09, He···O 3.09, He···O 3.17, He···O 3.18, He···O 3.31", "gas's_Bader_charge": -0.01, "from_its_centre_to_the_untouched_film's_nearest_atom_Å": 3.04, "film's_largest_move_Å": "O 0.02", "film's_strain_energy_eV": 0.0, "film's_bonds_changed": "none", "film's_atoms_within_4_Å_of_that_centre": "O 0.36 0.34 -3.00; O -1.67 1.62 2.02; O 2.79 1.19 0.58; O -1.06 -1.09 2.78; O -0.16 -2.96 -1.17; O -2.57 -1.96 0.73; Si -1.27 2.96 1.25; O 0.29 3.32 1.05; Si -1.70 -2.34 2.01; O 1.59 1.74 2.73; O 0.45 2.86 -2.18; O -0.48 -3.29 1.47; O 1.85 -0.87 3.17; O 2.20 -1.49 -2.79; O -3.74 0.52 -0.81; Hf -3.49 -1.45 -0.89; Si -0.01 1.88 -3.40; Si 0.94 -1.00 -3.68; O -2.38 -2.13 -2.33; Si 3.79 0.92 -0.67; O -2.19 3.32 -0.02"}}, "cell 4": {"energy_above_the_free_gas_eV": {"r²SCAN+rVV10": -0.05, "rev-vdW-DF2": -0.06, "PBE0-D3(BJ)": -0.06, "r²SCAN": -0.01}, "r²SCAN+rVV10": {"zero-point_energy_above_the_free_gas's_eV": 0.01, "gas's_wavenumbers_per_cm": ["soft", "soft", "soft"], "nearest_contacts_Å": "He···O 3.36, He···O 3.38, He···O 3.40, He···O 3.45, He···O 3.45, He···O 3.49", "gas's_Bader_charge": -0.01, "from_its_centre_to_the_untouched_film's_nearest_atom_Å": 3.36, "film's_largest_move_Å": "O 0.02", "film's_strain_energy_eV": 0.0, "film's_bonds_changed": "none", "film's_atoms_within_4_Å_of_that_centre": "O 0.96 3.22 -0.11; O 0.20 -2.58 2.18; O -3.00 0.67 -1.47; O -1.20 -2.24 -2.34; O -1.14 1.18 -3.04; O 3.29 0.89 -0.73; O -3.36 -1.29 0.27; O -1.41 3.25 1.03; Hf -2.21 -0.64 -2.96; O 1.40 -0.61 3.45; Si 0.12 -1.59 3.45; O 3.17 -1.97 0.91; Si -3.86 0.18 -0.15; O 1.47 0.80 -3.58"}}, "cell 5": {"energy_above_the_free_gas_eV": {"r²SCAN+rVV10": -0.05, "rev-vdW-DF2": -0.06, "PBE0-D3(BJ)": -0.06, "r²SCAN": -0.01}, "r²SCAN+rVV10": {"zero-point_energy_above_the_free_gas's_eV": 0.01, "gas's_wavenumbers_per_cm": ["soft", 70, 90], "nearest_contacts_Å": "He···O 3.15, He···O 3.15, He···O 3.29, He···Hf 3.31, He···O 3.34, He···O 3.39", "gas's_Bader_charge": -0.01, "from_its_centre_to_the_untouched_film's_nearest_atom_Å": 3.15, "film's_largest_move_Å": "O 0.02", "film's_strain_energy_eV": 0.0, "film's_bonds_changed": "none", "film's_atoms_within_4_Å_of_that_centre": "O -0.97 -2.97 0.46; O -0.62 1.15 -2.87; O 1.82 1.53 -2.27; Hf -1.96 -0.23 -2.65; O -1.02 -2.09 -2.41; O -3.07 -1.06 -0.94; O -2.63 0.19 2.17; O 1.85 2.92 0.51; Si 0.52 -3.61 0.57; O 1.40 -3.07 1.77; O 2.99 1.16 2.12; Hf -2.25 -2.97 -1.01; Si 0.79 1.55 -3.51; O 3.69 1.27 -0.44; Si 3.23 2.13 0.86; Si 3.31 0.96 -1.98"}}}, "run_times": ["r²SCAN+rVV10 relaxation and vibrations of the free gas, in VASP (1 atoms): 45 s on 16 vCPUs (AMD EPYC).", "single points in r²SCAN+rVV10, then rev-vdW-DF2, then r²SCAN, then PBE0-D3(BJ), in VASP, 16 runs (1 to 109 atoms): 185 to 4,528 s each on 16 vCPUs (AMD EPYC, Intel Xeon).", "r²SCAN+rVV10 relaxation of the film alone, in VASP, 5 runs (108 atoms): 361 to 947 s each on 16 vCPUs (AMD EPYC).", "the search for sites and paths with the learned potential PET-MAD-S 1.6, 5 runs (109 atoms): 664 to 1,945 s each on 16 vCPUs (AMD EPYC).", "r²SCAN+rVV10 relaxation of the gas at a site, in VASP, 20 runs (109 atoms): 177 to 728 s each on 16 vCPUs (AMD EPYC, Intel Xeon).", "r²SCAN+rVV10 search for the saddle at a top, in VASP, 13 runs (109 atoms): 331 to 1,646 s each on 16 vCPUs (AMD EPYC, Intel Xeon).", "r²SCAN+rVV10 relaxations from both sides of the highest top, in VASP, 5 runs (109 atoms): 1,069 to 1,997 s each on 16 vCPUs (AMD EPYC).", "single points in r²SCAN+rVV10, in VASP, 10 runs (108 atoms): 308 to 838 s each on 16 vCPUs (AMD EPYC, Intel Xeon).", "r²SCAN+rVV10 vibrations of the gas in the held film, in VASP, 10 runs (109 atoms): 342 to 768 s each on 16 vCPUs (AMD EPYC, Intel Xeon)."]}